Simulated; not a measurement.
{"formula": "YAuGe", "space_group": "P6_3mc", "property": "relaxed structure and ground state", "method": {"name": "r²SCAN0", "program": "dft", "in_general": "The crystal is relaxed with density functional theory in a plane-wave PAW code, using r²SCAN0, a hybrid of r²SCAN with a quarter of exact exchange, with spin. DFT starts from a learned potential's guess (PET-MAD or PET-OMat) where that lies near the starting structure, and from the starting structure too where the guess goes far. A few collinear magnetic orders are tried wherever a moment survives, and the relaxation keeps the starting symmetry unless such an order lowers it. All this is at 0 K, for perfectly ordered crystals, without zero-point energy, spin–orbit coupling, a Hubbard U or long-range dispersion forces. Here r²SCAN relaxes each crystal first and searches its magnetic orders. r²SCAN0 then relaxes it again on a coarser k-mesh, and its energy is corrected to the usual mesh by the change that r²SCAN shows between the two. In HSE06, where we tested it, that leaves an error of about 2 meV per atom in an insulator, and up to 20 in a metal. Where both functionals give a crystal no moments and a gap of over 0.15 eV, and r²SCAN shows that the coarser mesh displaces its structure, that is corrected in the same way."}, "notes": ["r²SCAN0 began from r²SCAN's result, and ran on a coarser k-mesh. Its energy is corrected to the usual mesh by the change that r²SCAN shows between the two, which in a metal leaves it uncertain by 5 to 20 meV per atom."], "values": {"volume_Å3_per_atom": 20.64, "density_g_per_cm3": 9.62, "formation_energy_eV_per_atom": -0.973, "band_gap_eV": 0.0, "magnetic_order": "none"}, "structure": {"cell": {"a": 4.415, "c": 7.336}, "sites": [["Y", "2a", 0, 0, 0], ["Au", "2b", "1/3", "2/3", 0.2163], ["Ge", "2b", "1/3", "2/3", 0.795]], "relaxed_in": "r²SCAN0", "starting_structure": "a measured one from the Crystallography Open Database", "before_relaxation": {"space_group": "P6_3mc", "cell": {"a": 4.41, "c": 7.309}, "sites": [["Y", "2a", 0, 0, 0], ["Au", "2b", "1/3", "2/3", 0.2159], ["Ge", "2b", "1/3", "2/3", 0.7909]]}}, "measured": ["Measured at an unlisted temperature: a = 4.410 Å and c = 7.309 Å (Schnelle et al., Journal of Physics Condensed Matter, 1997; COD 1510171). The relaxed volume is 0.6% larger. In the measured cell, the relaxed fractional coordinates put every atom within 0.02 Å of its measured place."], "notes_on_the_results": {"notes": ["Relaxed YAuGe: space group P6_3mc, 6 atoms in the primitive cell, 20.64 Å³ per atom, 9.62 g/cm³", "Neighbours: Y has 6 Ge (3 at 2.96 and 3 at 3.34 Å), 6 Au (3 at 3.00 and 3 at 3.29 Å) and 2 Y at 3.67 Å. Au has 4 Ge (3 at 2.61 and 1 at 3.09 Å) and 6 Y (3 at 3.00 and 3 at 3.29 Å). Ge has 4 Au (3 at 2.61 and 1 at 3.09 Å) and 6 Y (3 at 2.96 and 3 at 3.34 Å).", "Formation energy: −0.973 eV per atom, from hcp Y (space group P6_3/mmc, antiferromagnetic in the lowest state that our search found in r²SCAN0, unlike the real metal), fcc Au (space group Fm-3m) and Ge (space group Fd-3m).", "Magnetism: no moments. No lower state with moments came from a search in r²SCAN.", "r²SCAN had relaxed the crystal to 20.93 Å³ per atom.", "Band gap (r²SCAN0): none, so it is a metal."]}, "run_times": {"this_calculation": ["r²SCAN single point, 7 runs (6 atoms): from 8 s (320 k-points, light settings) to 17 s (847 k-points) on 4 vCPUs, summing to 86 s.", "r²SCAN relaxation (6 atoms, 405 k-points, 6 steps): 20 s on 4 vCPUs (AMD EPYC).", "r²SCAN0 relaxation (6 atoms, 144 k-points, 6 steps): 3.0 min on 16 vCPUs (AMD EPYC).", "Together these used 55 vCPU-minutes."]}}